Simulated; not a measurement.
{"formula": "MnAlW2O8", "space_group": "P-1", "property": "effective masses", "method": {"name": "r²SCAN+U without spin–orbit coupling or phonons, as the bare bands' conductivity masses, averaged over each edge's carriers at 300 K", "program": "The DFT code and BoltzTraP2 26.3.1"}, "notes": ["A carrier's mass is the harmonic mean over directions.", "The distance to the next band is the least at one k-point, among the states within 0.1 eV of the edge.", "Spin–orbit coupling on its heavy atoms can change the masses markedly.", "The moments are held in their order, which a real crystal may have lost at 300 K. Another order, even of nearly the same energy, can halve or double a heavy mass.", "Values are capped at 50 mₑ. A heavier mass is only rough, and the interpolation's noise can make it far too light.", "These masses can depend strongly on the U, and with the same U two codes differed by a quarter in one of our tests. Real carriers in such a crystal may hop as small polarons, which are left out.", "The remaining notes are on the crystal's structure and ground state.", "The gap in r²SCAN+U may be too narrow, but a U on Mo or W can also open a gap in a crystal that is really a metal.", "The magnetic orders were compared without spin–orbit coupling, which is strong on W, and can change which is lowest.", "r²SCAN+U can choose the wrong magnetic order, or give one to a crystal that really has none."], "caution": "Some of these results are doubtful; see the notes after them.", "values": {"electron_mass_mₑ": 8.2, "electron_masses_by_direction_mₑ": {"at 4° from [1−10]": 5.2, "at 10° from [110]": 6.2, "along c": "over 50"}, "electron_density_of_states_mass_mₑ": 7.9, "effective_density_of_conduction_states_at_300_K_per_cm3": 5.6e+20, "distance_to_the_next_conduction_band_of_its_spin_eV": 0.09, "hole_mass_mₑ": 19, "hole_masses_by_direction_mₑ": {"at 8° from a": 10, "at 9° from the normal to the ac plane": 20, "at 3° from the normal to the ab plane": "over 50"}, "hole_density_of_states_mass_mₑ": 12, "effective_density_of_valence_states_at_300_K_per_cm3": 9.9e+20, "distance_to_the_next_valence_band_of_its_spin_eV": 0.03}, "structure": {"cell": {"a": 5.015, "b": 5.603, "c": 9.17, "alpha": 90.35, "beta": 88.59, "gamma": 88.92}, "sites": [["Mn", "2i", 0.2447, 0.1538, 0.2592], ["Al", "2i", 0.2533, 0.1626, 0.7402], ["W", "2i", 0.2444, 0.6766, -0.0028], ["W", "2i", 0.2449, 0.6621, 0.496], ["O", "2i", 0.0594, 0.3853, 0.1095], ["O", "2i", 0.0667, 0.8546, 0.1355], ["O", "2i", 0.0811, 0.3818, 0.6227], ["O", "2i", 0.1275, 0.8918, 0.6312], ["O", "2i", 0.3797, 0.8981, 0.8767], ["O", "2i", 0.4141, 0.3871, 0.3945], ["O", "2i", 0.4268, 0.3861, 0.8915], ["O", "2i", 0.4266, 0.8609, 0.3548]], "relaxed_in": "r²SCAN+U (U = 1.7 eV on Mn and 3 eV on W)", "starting_structure": "a calculated one from the Materials Project"}, "ground_state": {"method": "r²SCAN+U", "program": "dft", "energy_above_hull_meV_per_atom": 72, "magnetic_order": "antiferromagnetic"}, "notes_on_the_results": {"notes": ["Electrons: 5.20 mₑ at 4° from [1−10], 6.22 at 10° from [110] and 71 along c, with a harmonic mean of 8.17. Their density-of-states mass, with all bands and valleys, is 7.91 mₑ. At the edge's own wavevector, the next band of its spin lies 0.13 eV higher. Among the states within 0.1 eV of the edge, that vertical distance falls to about 0.09 eV.", "Holes: 10.0 mₑ at 8° from a, 20.1 at 9° from the normal to the ac plane and 110 at 3° from the normal to the ab plane, with a harmonic mean of 18.9. Their density-of-states mass, with all bands and valleys, is 11.6 mₑ. At the edge's own wavevector, the next band of its spin lies 0.13 eV lower. Among the states within 0.1 eV of the edge, that vertical distance falls to about 0.03 eV.", "The magnetic cell is twice as large as the crystal's primitive cell. That folds the bands, so the next band can be the same one, brought from another wavevector.", "The remaining notes are on the crystal's structure and ground state.", "A U works against bonds between atoms of Mo or W, and favours moments in their place. In this crystal, atoms of Mo or W have moments, and their polyhedra share edges or faces. Not all such neighbours really bond. But if these do, their moments, their couplings and the gap may be false, and a form with shorter bonds may be more stable. An oxide may also seem much more stable than it is: of 36 with such moments, the U lowered the energy above the hull in 28, and by over 100 meV per atom in 11."], "on_the_method": {"known_error": "We have no test on magnets or on bands as narrow as its electrons' and holes', whose masses depend strongly on the functional and the U, and whose real carriers often hop as small polarons."}}, "run_times": {"this_property": ["r²SCAN+U single point with band energies, 6 runs (48 atoms, 80 k-points, spin-polarised): from 54 s (bands at 2 k-points) to 4.9 min (bands at 320 k-points) on 16 vCPUs (AMD EPYC), summing to 15 min.", "BoltzTraP2, band interpolation and Boltzmann transport (48 atoms, 18 bands, 331 irreducible k-points): 8 s on 4 vCPUs (AMD EPYC).", "Together these used 3.9 vCPU-hours."]}}